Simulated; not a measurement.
{"formula": "Ba2SrMoO6", "space_group": "C2/m", "property": "surface energy and band edges", "of": {"face": "(0 0 1)", "terminations": ["half a plane of O, with Ba at 0.25 Å beneath it as cut", "half a plane of O, with Sr at 1.05 Å beneath it as cut"]}, "method": {"name": "r²SCAN on a slab", "program": "dft"}, "notes": ["The cut leaves half of one plane on each side, and a face that ends in a whole plane can have very different values.", "The slab's two sides differ, so its energy and stress are their means, and any pair of numbers is in the order of the terminations.", "The slab is bare and stoichiometric. A learned potential (PET-OMat) chose its cut.", "The remaining notes are on the crystal's structure and ground state.", "The gap in r²SCAN is typically 20 to 30% too narrow, by our tests."], "caution": "Some of these results are doubtful; see the notes after them.", "structure": {"cell": {"a": 10.422, "b": 6.023, "c": 6.133, "beta": 124.99}, "sites": [["Ba", "4i", 0.2476, 0, 0.7404], ["Sr", "2a", 0, 0, 0], ["Mo", "2d", 0, 0.5, 0.5], ["O", "4i", 0.2818, 0, 0.209], ["O", "8j", 0.0407, 0.2747, 0.3238]], "relaxed_in": "r²SCAN", "starting_structure": "a calculated one from the Alexandria database", "slab": {"atoms": 80, "thickness_A": 20.1, "surface_cell": {"a": 6.02, "b": 10.43, "gamma": 90.0}}}, "values": {"mean_surface_energy_J_per_m2": null, "ionisation_energy_eV": null, "electron_affinity_eV": null}, "ground_state": {"method": "r²SCAN", "program": "dft", "energy_above_hull_meV_per_atom": 0, "magnetic_order": "none"}, "notes_on_the_results": {"notes": ["As cut, the slab has an electric field inside, from a polar cut or from charge that passes between its sides, and it wasn't relaxed. Another termination of this face needn't have one. Such a field tilts a slab's levels, and makes its energy depend on its thickness. So its figures are unreliable, and none is given as a value.", "The cut breaks 8.0 Ba–O (2.69 to 3.06 Å), 8.0 Sr–O (2.43 to 2.44 Å) and 1.6 Mo–O (1.92 Å) bonds per nm², besides 14.3 Ba–O (3.38 to 3.48 Å) contacts, for the two new faces together."], "on_the_method": {"known_error": "None applies, since it gives no value."}}, "run_times": {"this_property": ["The learned potential PET-OMat, first guess at the structure, which DFT may not use (10 atoms): 7 s on 4 vCPUs (AMD EPYC).", "The learned potential PET-OMat, screening and relaxations of candidate slabs, 4 runs (at most 128 atoms): from 85 s (1 face) to 9.1 min (12 faces) on 16 vCPUs (AMD EPYC), summing to 15 min.", "r²SCAN relaxation in a fixed cell, 6 runs (cell with vacuum): from 23 s (30 atoms, 9 k-points, 7 steps) to 56 s (80 atoms, 6 k-points, 7 steps) on 16 vCPUs (AMD EPYC), summing to 3.6 min.", "r²SCAN single point, 8 runs (cell with vacuum): from 21 s (40 atoms, 12 k-points) to 64 s (80 atoms, 8 k-points) on 16 vCPUs (AMD EPYC), summing to 4.8 min.", "r²SCAN single point, 5 runs: from 13 s (10 atoms, 96 k-points) to 32 s (40 atoms, 4 k-points, cell with vacuum) on 4 vCPUs (AMD EPYC), summing to 98 s.", "r²SCAN single point with band energies, 3 runs (cell with vacuum): from 53 s (50 atoms, 16 k-points, bands at 20 k-points) to 77 s (80 atoms, 8 k-points, bands at 17 k-points) on 16 vCPUs (AMD EPYC), summing to 3.1 min.", "r²SCAN single point with band energies, 2 runs (10 atoms, bands at 1 k-point): 8 s (4×4×4 k-mesh) and 8 s (48 k-points) on 4 vCPUs (AMD EPYC).", "HSE06 single point with band energies (10 atoms, 4×4×4 k-mesh, bands at 1 k-point): 17 s on 16 vCPUs (AMD EPYC).", "HSE06 single point, 2 runs (4 k-points, cell with vacuum): 25 s (30 atoms) and 44 s (40 atoms) on 16 vCPUs (AMD EPYC).", "Together these used 7.7 vCPU-hours.", "These runs were for 4 cuts of its faces together."]}}